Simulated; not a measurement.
{"formula": "CoAsS", "space_group": "Pmn2_1", "property": "point defect", "of": {"defect": "As vacancy"}, "method": {"name": "r²SCAN supercell at one k-point, searched from several starting structures in PBEsol, corrected for its size, and set against HSE06's band edges", "program": "VASP 6.6.1, with our DFT code for the band edges and the permittivity, and pydefect 0.10.1 for the correction", "known_error": "This sort of defect wasn't checked systematically, but donors' levels deeper than 0.1 eV were 0.4 eV from measured ones on average, and anion vacancies' 0.6 eV; formation energies were 0.5 eV off for Schottky and Frenkel pairs, nearly all in halides, and a like calculation of neutral oxygen vacancies was 0.8 eV off; those tests had no host whose gap r²SCAN closes."}, "notes": ["HSE06 may make the gap of a non-magnetic compound of Co far too wide, as it does pyrite's by over 1 eV, so levels may lie nearer one edge or both than is given. The edges' error also passes into the formation energies of charged states, and of those with a shallow or localised carrier."], "caution": "Some of these results are doubtful; see the notes after them.", "values": {"host_band_gap_eV": 0.82, "stable_charges": [-1, -2], "further_charges_may_be_stable": true, "transition_levels": [{"charges": "-1/-2", "above_valence_band_eV": null, "below_conduction_band_eV": null}], "formation_energy_with_fermi_level_at_valence_band_top_eV": {"-1": null, "-2": 2.6}, "formation_energy_with_fermi_level_in_mid_gap_eV": 1.78, "growth_for_these_energies": {"favours_the_defect": "most", "chemical_potentials_from_elements_at_0_K_eV": {"As": -0.42}, "in_equilibrium_with": ["solid CoS from our own calculations"]}, "opposite_growth": {"chemical_potentials_from_elements_at_0_K_eV": {"As": -0.01}, "in_equilibrium_with": ["solid CoAs₃ from the Materials Project", "solid As₄S₄ from the Materials Project"], "adds_to_formation_energy_eV": 0.41}, "unpaired_electrons": {"-2": 1}}, "structure": {"cell": {"a": 3.467, "b": 4.585, "c": 5.546}, "sites": [["Co", "2a", 0, 0.2388, 0], ["As", "2a", 0, 0.4585, 0.3758], ["S", "2a", 0, 0.0512, 0.6258]], "relaxed_in": "r²SCAN", "starting_structure": "a measured one from the Crystallography Open Database"}, "ground_state": {"method": "r²SCAN", "program": "our DFT code", "energy_above_hull_meV_per_atom": 0, "magnetic_order": "none"}, "notes_on_the_results": {"notes": ["Charges from +3 to −3 were calculated, in a supercell of 60 atoms whose images lie 10.0 Å apart. There, at one mean-value k-point, away from Γ, VASP relaxed 21 defect structures with PBEsol, and then, with r²SCAN, the best at each charge that the defect held. A relaxation stops, often at its first step in the second functional, once it is predicted to gain under 4 meV more in the first or 8 meV in the second, and that gain is counted. One that runs out of steps may have up to 50 meV left. The size correction (after Kumagai and Oba) uses a static permittivity of 20 to 23 by axis. That permittivity may not be converged.", "Aligned by the mean electrostatic potential, HSE06's valence-band top lies 0.28 eV below r²SCAN's, and its conduction-band bottom 0.50 eV above r²SCAN's, whose gap is 0.05 eV with the supercell's settings. Since its bands meet or nearly do, r²SCAN's edges needn't be the same states as HSE06's, so whatever rests on them is rough. Unless it is said below, a deep level stays put while those edges move, so its depth changes by that edge's shift.", "The level (−1/−2) isn't given: a further hole may well be held like the one before it, but this method can't show how deeply. It isn't known whether the defect can turn positive.", "At a charge of −2, with one unpaired electron and 80% of the atoms' spin on three Co, its 3 nearest Co (at first 2.32 Å away) move about 0.05 Å outwards, and its nearest S (at first 2.33 Å away) moves about 0.1 Å inwards.", "These further numbers aren't settled. By r²SCAN's own states, at +3, +2, +1, 0, −1, −2 and −3, (0/−1) lies 0.38 eV inside the valence band, and (−1/−2) lies 0.17 eV inside the valence band. A carrier in a wide orbital is counted from its band edge there, and moves with it from r²SCAN to HSE06. The energy of so spread a hole depends on the cell. At its one k-point, the perfect crystal's highest filled level lies 0.57 eV below the valence-band top.", "Whether a charge more positive than −1 is stable isn't known, since that turns on an energy that this method can't give.", "These numbers aren't settled, and are only for information. With the Fermi level at the valence-band top, the formation energy came out at 3.51 eV at a charge of +1, 2.53 eV or less at 0 and 2.54 eV or less at −1. A bound isn't a run's energy, but that of the next charge with a weakly bound carrier added.", "The remaining notes are on the crystal's structure and ground state.", "The crystal's relaxation began in space group P2_1 with 6 atoms in the primitive cell, and ended within 0.03 Å of the higher symmetry of space group Pmn2_1.", "In r²SCAN, a gap as narrow as this crystal's is often half the real one, or less."]}, "run_times": {"this_property": ["Our DFT code, r²SCAN single point (6 atoms, 96 k-points): 7 s on 4 vCPUs (AMD EPYC).", "Our DFT code, HSE06 single point with band energies (6 atoms, 192 k-points, bands at 5 k-points): 79 s on 16 vCPUs (AMD EPYC).", "Our DFT code, HSE06 single point (6 atoms, 192 k-points): 46 s on 16 vCPUs (AMD EPYC).", "Our DFT code, r²SCAN single point with band energies (6 atoms, 250 k-points, bands at 4 k-points): 9 s on 4 vCPUs (AMD EPYC).", "Our DFT code, r²SCAN DFPT Γ-point phonons, permittivity and Born charges with their ground state (6 atoms, 240 k-points, further k-points of its own for the field's response): 31 s on 16 vCPUs (AMD EPYC).", "pydefect, finite-size charge corrections, 26 runs: 2 to 4 s each on 4 vCPUs (AMD EPYC), summing to 69 s.", "Its runs, timed or not, include those on the perfect crystal, and any on an element, but not those behind its hull of competing phases."]}}